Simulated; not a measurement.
{"formula": "SrBeZr2N4", "space_group": "Cmcm", "property": "refractive index and optical absorption", "method": {"name": "r²SCAN by independent particles, moved to HSE06's gap, without excitons, local fields, phonons or spin–orbit coupling", "program": "dft", "known_error": "In our tests on 54 crystals with direct gaps over 1.2 eV, it missed the refractive index measured below the gap by 3% on average, while Abbe numbers were about a quarter too high, and absorption near the edge was often only half the measured."}, "notes": ["The onsets share the error of HSE06's gap. In our tests on 150 semiconductors to which it gave 1 to 4 eV, HSE06 missed the measured gap by 0.3 eV on average, and was up to about 1 eV too narrow in ionic ones.", "Coordinates of k are in the reciprocal axes of the conventional cell."], "caution": "Some of these results are doubtful; see the notes after them.", "values": {"refractive_index_at_long_wavelengths": 2.7, "electronic_permittivity": 7.3, "refractive_index_at_589_nm": 3.01, "refractive_index_at_589_nm_by_polarisation": {"along a": 3.22, "along b": 2.91, "along c": 2.89}, "birefringence_at_long_wavelengths": 0.116, "birefringence_at_589_nm": 0.334, "abbe_number": null, "onset_of_direct_absorption_at_1_per_μm_eV": 2.23, "onset_above_band_gap_eV": 0.76, "onset_of_direct_absorption_at_10_per_μm_eV": 2.79, "direct_absorption_at_589_nm_per_μm": 0.15, "efficiency_of_an_ideal_solar_cell_0.5_μm_thick_by_direct_absorption_percent": 11.8}, "structure": {"cell": {"a": 3.268, "b": 11.053, "c": 10.869}, "sites": [["Sr", "4c", 0, 0.0984, 0.25], ["Be", "4c", 0, 0.824, 0.25], ["Zr", "8f", 0, 0.3651, 0.0548], ["N", "4a", 0, 0, 0], ["N", "4c", 0, 0.4095, 0.25], ["N", "8f", 0, 0.2562, 0.6144]], "relaxed_in": "r²SCAN", "starting_structure": "a calculated one from the Alexandria database"}, "ground_state": {"method": "r²SCAN", "program": "dft", "energy_above_hull_meV_per_atom": 0, "magnetic_order": "none"}, "notes_on_the_results": {"notes": ["Every transition is moved up by 0.61 eV, which makes the least direct gap 1.70 eV, as in HSE06. The band gap in HSE06 is 1.47 eV, and without phonons nothing is absorbed between the two.", "The transition across r²SCAN's least direct gap, at a point near k = (0, 1, 0.17), is forbidden or nearly so: its Kane energy 2|p|²/m is under 0.01 eV. The first transition at that point whose mean Kane energy is 1 eV or more lies 0.60 eV higher.", "Direct absorption that is under 1 per μm, but can still matter in a thick piece, begins at the least direct gap of 1.70 eV.", "Some polarisation reaches 1 per μm at 2.17 eV, and at 2.40 eV all of them do, a spread of 0.23 eV. By axis, it is first reached at 2.22 eV along a, 2.40 eV along b and 2.17 eV along c.", "Up to 9 eV, the mean ε₂, smoothed by 0.1 eV, has a peak of 8.4 at 4.9 eV.", "Light of 589 nm lies above the direct gap, so the index there is the real part of a complex one, which we haven't tested and which can change fast with the wavelength. The mean index rises by 0.2225 from 656 to 486 nm, for an Abbe number of 9.0, which doesn't count, since the crystal absorbs at or near those wavelengths.", "Sunlight (AM1.5G) offers 30.1 mA/cm² above the band gap of 1.47 eV, of which a film 500 nm thick on a mirror, with no reflection at its front, absorbs 11.2 by direct transitions. With only the radiative loss of a perfect absorber with that gap, a film's efficiency would be 11.8%.", "The remaining notes are on the crystal's structure and ground state.", "At its size, the gap in r²SCAN is typically 20 to 40% too narrow, by our tests, and can be under half the real one."]}, "run_times": {"this_property": ["HSE06 single point with band energies (16 atoms, 96 k-points, bands at 2 k-points): 29 s on 16 vCPUs (Intel Xeon).", "r²SCAN single point with independent-particle optics (16 atoms, 192 k-points, 131 bands, k·p interpolation between the k-points): 2.8 min on 4 vCPUs (Intel Xeon).", "r²SCAN single point with independent-particle optics (16 atoms, 192 k-points, 1 k-point for the optics, 51 empty bands): 49 s on 4 vCPUs (Intel Xeon).", "Together these used 22 vCPU-minutes."]}}